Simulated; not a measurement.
{"material": "amorphous Ti₄₄La₂₂Si₂₀Hf₁₄ oxide", "nominal_atomic_percent": {"Hf": 4.84, "La": 7.61, "O": 65.4, "Si": 6.92, "Ti": 15.22}, "how_its_cells_were_made": "The learned potential PET-MAD-S 1.6 cooled 6 melts of about 102 atoms (starting temperature 3000 to 3800 K) at 66 to 84 K/ps, with its pressure corrected to DFT's, to 45% of their starting temperature, and then to 300 K in a few ps. VASP, in r²SCAN+rVV10 without spin, then relaxed each glass's atoms and volume at 0 K. Springs kept the hot anions from pairing. So fast a quench leaves more disorder than a real glass has, and the composition may really crystallise or unmix.", "cell": "Number 6 of 6. One cell's values scatter about the glass's.", "atoms_in_the_cell": {"Hf": 5, "La": 6, "O": 63, "Si": 7, "Ti": 15}, "structure": {"method": "A learned potential's quench, last relaxed in r²SCAN+rVV10 by our DFT code.", "cubic_cell_side_angstrom": 10.722, "positions_angstrom": {"Hf": [[6.51, 5.29, 3.86], [4.56, 5.84, 1.01], [1.81, 4.19, 3.25], [9.0, 1.02, 2.64], [3.28, 4.11, 9.02]], "La": [[0.24, 9.94, 10.57], [8.3, 2.67, 6.01], [9.81, 6.63, 5.23], [8.12, 7.01, 10.31], [6.15, 7.78, 6.59], [5.52, 0.8, 3.85]], "O": [[6.29, 4.94, 1.81], [7.2, 9.38, 8.17], [3.62, 7.9, 5.21], [1.99, 2.35, 2.13], [3.01, 9.64, 10.14], [10.12, 3.27, 9.86], [4.43, 7.77, 8.25], [1.87, 9.65, 1.97], [3.46, 2.11, 8.68], [4.81, 1.92, 6.21], [9.7, 0.47, 6.72], [0.53, 6.84, 6.96], [7.11, 1.69, 7.77], [5.18, 9.38, 2.38], [7.45, 3.77, 9.81], [8.76, 5.38, 0.95], [5.12, 0.29, 8.93], [10.01, 1.4, 0.77], [3.12, 10.59, 4.08], [7.69, 8.04, 2.12], [1.25, 10.11, 5.7], [3.35, 5.86, 9.99], [2.24, 3.51, 10.64], [7.26, 10.7, 2.31], [5.97, 5.87, 10.12], [9.96, 4.03, 7.25], [10.14, 7.84, 0.65], [9.69, 9.96, 1.95], [9.82, 8.45, 8.67], [8.75, 0.36, 9.5], [1.63, 1.12, 10.44], [0.6, 4.33, 4.96], [3.36, 4.52, 1.95], [2.35, 6.03, 3.87], [4.04, 7.8, 0.68], [3.03, 4.19, 6.87], [8.11, 2.62, 1.51], [6.68, 9.27, 0.12], [7.38, 6.62, 4.94], [3.94, 0.74, 1.12], [6.78, 1.5, 10.57], [7.32, 5.84, 7.99], [1.0, 0.04, 8.29], [8.48, 4.53, 3.57], [8.67, 8.58, 6.19], [4.76, 3.58, 10.68], [7.93, 1.38, 4.3], [3.27, 10.39, 7.32], [4.86, 6.6, 3.04], [4.74, 5.61, 5.26], [0.05, 0.89, 3.68], [6.25, 3.64, 4.98], [1.3, 4.37, 8.44], [3.28, 3.26, 4.37], [5.35, 3.96, 8.14], [1.46, 7.76, 9.31], [5.31, 9.89, 5.56], [0.04, 3.97, 2.1], [0.01, 8.63, 3.87], [1.12, 1.97, 6.47], [5.31, 2.57, 2.2], [10.13, 6.36, 2.94], [10.13, 5.95, 9.17]], "Si": [[9.47, 4.98, 2.32], [6.52, 4.84, 8.96], [10.43, 4.4, 8.76], [3.79, 6.59, 4.29], [0.62, 0.44, 6.76], [6.69, 9.3, 1.77], [0.22, 7.24, 8.45]], "Ti": [[0.88, 2.5, 0.59], [6.46, 3.31, 0.95], [9.65, 8.16, 2.31], [4.39, 3.7, 5.64], [6.79, 10.64, 9.57], [5.34, 1.88, 7.92], [1.2, 3.76, 6.54], [3.66, 2.61, 1.22], [8.61, 2.05, 10.35], [3.56, 9.69, 1.31], [8.88, 9.64, 7.51], [3.49, 9.71, 5.62], [3.34, 7.73, 9.58], [1.07, 10.16, 3.74], [2.87, 0.36, 8.91]]}}, "density": {"method": "The volume that VASP's r²SCAN+rVV10 gave after the learned potential's quench.", "known_error": "It was 4% from the measured density (root mean square) in 45 oxide glasses and dense films.", "g_per_cm3": 4.91}, "thermal_conductivity": {"method": "Calculated by the harmonic theory of Allen and Feldman, in r²SCAN+rVV10 without spin, by our plane-wave PAW DFT code. That relaxed the cell's atoms again at its volume, to 0.003 eV/Å, and found its force constants by perturbation theory, at 500 eV and Γ. They were interpolated to 4×4×4 wavevectors, with the long-ranged forces of the Born charges. A mode's diffusivity sums its couplings to the others by the heat flux, and we gave that sum's delta function a Gaussian's standard deviation of 1.2 meV, which is four spacings of the lower half of the modes. The modes have Bose–Einstein statistics, and the structure is frozen at every temperature. Anharmonicity, the long free paths of sound waves, any electrons' heat and a film's interfaces are left out.", "known_error": "It usually reads low, and it failed its check on films. For about 55 bulk oxide glasses at room temperature, it gave a median 0.8 of the measured value, and 0.65 to 1.1 for eight in ten. About a quarter of those were measured as diffusivities, which we multiplied by our own heat capacities. For 19 oxide and nitride films the median was 0.8 too, but that range was 0.5 to 1.6, and it predicted the changes between one laboratory's films no better than assuming none. In–Zn and In–Ga–Zn oxides read 0.45 to 0.75, and no oxide of Hf or Zr could be checked. Other temperatures are nearly unchecked, and the cold values can be much lower still, as Si₃N₄'s was at 100 K.", "at_300_k_w_per_m_k": 0.777, "along_x_y_and_z_at_300_k_w_per_m_k": [0.821, 0.777, 0.732], "by_temperature_w_per_m_k": {"100 K": 0.372, "150 K": 0.521, "200 K": 0.632, "250 K": 0.715, "300 K": 0.777, "400 K": 0.857, "500 K": 0.904, "600 K": 0.933}}, "dielectric_response": {"method": "Perturbation theory in r²SCAN+rVV10 by our DFT code, on a shifted 2×2×2 mesh, with the ions' part from the harmonic modes at Γ. One soft mode can dominate that part in a cell.", "known_error": "These weren't themselves checked against measurements. In 356 oxide cells both constants were a median 2% above those of a method in VASP, whose static constant erred by about 25% against measured oxides. That one was 1.6 to 1.8 times too high for five of nine films with much La or Zr, and only 0.4 to 0.6 of the four highest measured constants, those of Nb₂O₅, SrTa₂O₆, LaLuO₃ and a bismuth borate.", "electronic_dielectric_constant": 4.15, "static_dielectric_constant": 18.7, "mean_born_charges_e": {"Hf": 5.07, "La": 4.32, "O": -2.31, "Si": 3.62, "Ti": 4.6}}, "run_times": ["r²SCAN+rVV10 relaxation, perturbation theory with a field and Allen–Feldman sums in our DFT code (96 atoms): 562 s on 16 vCPUs (AMD EPYC)."]}